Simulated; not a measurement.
{"formula": "YNi2B2C", "space_group": "I4/mmm", "property": "sound speeds, the Debye temperature, and rough estimates of the thermal conductivity", "method": {"name": "Christoffel's equation for sound, starting from the crystal as relaxed in vdW-DF2", "program": "VASP 6.6.1", "run_in": "vdW-DF2", "by_quantity": ["Debye temperature, longitudinal speed of sound, transverse speed of sound: vdW-DF2, from the elastic constants"], "in_general": "The elastic constants, from strained cells in the ground state's own method, give the speeds and the Debye temperature. Cahill's model gives the conductivity of a glass, and Slack's formula a rough one for the crystal, with no scattering calculated and the anharmonicity guessed from Poisson's ratio. In our test on 51 measured crystals, with r²SCAN's elastic constants, Slack's was typically off by a factor of 2.6, either way. The ground state's own program gives the stresses. Our own scripts fit the elastic constants to them, and apply the published formulas."}, "values": {"longitudinal_sound_speed_of_a_polycrystal_in_km/s": 6.46, "shear_sound_speed_of_a_polycrystal_in_km/s": 3.32, "Debye_mean_of_the_sound_speeds_in_km/s": 3.7, "highest_sound_speed_in_any_direction_in_km/s": 6.96, "lowest_sound_speed_in_any_direction_in_km/s": 3.03, "acoustic_impedance_of_a_polycrystal_in_MRayl": 37.2, "Debye_temperature_from_the_elastic_constants_in_K": 487, "least_lattice_thermal_conductivity_at_300_K_by_Cahill's_model_in_W/(m_K)": 1.18, "lattice_thermal_conductivity_at_300_K_by_Slack's_formula_in_W/(m_K)": null}, "structure": {"cell": {"a": 3.618, "c": 10.567}, "sites": [["Y", "2a", 0, 0, 0], ["Ni", "4d", 0, 0.5, 0.25], ["B", "4e", 0, 0, 0.3596], ["C", "2b", 0, 0, 0.5]], "relaxed_in": "vdW-DF2", "starting_structure": "a calculated one from the Materials Project"}, "notes_on_the_results": {"notes": ["Sound, from the elastic constants by VASP's vdW-DF2: in a polycrystal 6.46 km/s lengthwise and 3.32 in shear, from a bulk modulus of 155 GPa, a shear modulus of 63.6 GPa and a density of 5.76 g/cm³. Its acoustic impedance is 37.2 MRayl.", "The three waves' speeds in km/s are 6.42, 4.22 and 3.03 along a; 6.32, 3.03 and 3.03 along c. Over all directions they range from 3.03 to 6.96.", "Debye temperature: 487 K, from a mean speed of 3.70 km/s, which is over the single crystal's directions and weights the slowest waves most.", "Cahill's model gives 1.18 W/(m K) at 300 K for the conductivity that its lattice would have as a glass, which is roughly the least that it could have.", "In vdW-DF2 it is a metal, whose electrons carry and scatter heat, so Slack's estimate is left out."]}, "run_times": {"this_calculation": ["The learned potential PET-OMat, finite-difference Hessian to precondition DFT's relaxation, 4 runs (6 atoms): 10 to 11 s each on 4 vCPUs (AMD EPYC), summing to 42 s.", "VASP, vdW-DF2 relaxation in a fixed cell for the elastic constants, 4 runs (6 atoms, 19×19×19 k-mesh): from 34 min (4 steps) to 2.2 h (3 steps) on 16 vCPUs (AMD EPYC), summing to 4.7 h.", "Together these used 76 vCPU-hours."]}}